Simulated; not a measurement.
{"formula": "Cu2HgSnTe4", "space_group": "I-42m", "property": "surface energy and work function", "of": {"face": "(0 0 1)", "termination": "half a plane of Cu, with 2 Te at 1.32 Å beneath it as cut"}, "method": {"name": "r²SCAN+rVV10 on a slab", "program": "dft", "known_error": "In our r²SCAN tests, work functions were 0.2 eV too low on average and up to 0.7 (37 faces of 16 crystals), and five elements' mean surface energies within 21% of measurement; compounds' are untested."}, "notes": ["The surface stress is rough: in our test on one face of a metal, it went from 0.8 to 1.9 N/m with the mesh and the thickness.", "The cut leaves half of one plane on each side, and a face that ends in a whole plane can have very different values.", "The cut breaks 10.3 Cu–Te (2.57 Å) bonds per nm², for the two new faces together.", "The slab is bare and stoichiometric. A learned potential (PET-OMat) chose its cut and starting positions, from which r²SCAN+rVV10 relaxed it. A reconstruction may have been missed, and no other thickness was tried.", "The values leave out spin–orbit coupling.", "The remaining notes are on the crystal's structure and ground state.", "r²SCAN+rVV10 puts Cu's and Ag's filled d levels too high, so such a compound's gap is typically 0.6 to 1.1 eV too narrow, and can close."], "caution": "Some of these results are doubtful; see the notes after them.", "values": {"surface_energy_J_per_m2": 0.42, "work_function_eV": null, "tensile_surface_stress_averaged_over_directions_N_per_m": 0.1, "outer_atoms_move_out_from_slab_middle_A": {"Cu": -1.29}}, "structure": {"cell": {"a": 6.222, "c": 12.291}, "sites": [["Cu", "4d", 0, 0.5, 0.25], ["Hg", "2a", 0, 0, 0], ["Sn", "2b", 0, 0, 0.5], ["Te", "8i", 0.2476, 0.2476, 0.3574]], "relaxed_in": "r²SCAN+rVV10", "starting_structure": "a calculated one from the Materials Project", "slab": {"atoms": 24, "thickness_A": 18.4, "surface_cell": {"a": 6.22, "b": 6.22, "gamma": 90.0}}}, "ground_state": {"method": "r²SCAN+rVV10", "program": "dft", "energy_above_hull_meV_per_atom": 2, "magnetic_order": "none"}, "notes_on_the_results": {"notes": ["The crystal has next to no gap, but the slab has one of 0.37 eV, and its Fermi level is taken at the middle of that. So its levels are unreliable, and aren't given as values.", "Relaxing moves Cu atoms by up to 1.3 Å, so the values are of a face that has rearranged, and may no longer end as it was cut."]}, "run_times": {"this_property": ["The learned potential PET-OMat, first guess at the structure, which DFT may not use (8 atoms): 7 s on 4 vCPUs (Intel Xeon).", "The learned potential PET-OMat, screening and relaxations of candidate slabs, 3 runs (at most 112 atoms): from 72 s (1 face) to 4.8 min (13 faces) on 16 vCPUs (AMD EPYC), summing to 7.3 min.", "r²SCAN+rVV10 relaxation in a fixed cell, 3 runs (cell with vacuum): from 3.1 min (24 atoms, 36 k-points, 4 steps) to 27 min (48 atoms, 18 k-points, 5 steps) on 16 vCPUs, summing to 36 min.", "r²SCAN+rVV10 single point, 6 runs: from 28 s (8 atoms, 891 k-points) to 6.3 min (48 atoms, 36 k-points, cell with vacuum) on 16 vCPUs (AMD EPYC), summing to 12 min.", "r²SCAN+rVV10 single point with band energies, 2 runs (cell with vacuum): 1.8 min (24 atoms, 81 k-points, bands at 16 k-points) and 20 min (48 atoms, 36 k-points, bands at 14 k-points) on 16 vCPUs (AMD EPYC).", "Together these used 21 vCPU-hours.", "These runs were for 3 cuts of its faces together."]}}